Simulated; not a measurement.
{"formula": "Zr6PtAs2", "space_group": "P-62m", "property": "electric field gradients and quadrupole couplings", "method": {"name": "r²SCAN", "program": "dft", "known_error": "In our tests on 74 crystals, 83 quadrupole couplings of various elements lay typically 10% from the measured ones, and within 25% four times in five, though small ones can be far off."}, "notes": ["The gradients are for atoms at rest. Vzz is the tensor's principal value of largest size. A coupling is the size of eQVzz/h, for the isotope's tabulated quadrupole moment Q (Stone, IAEA, INDC(NDS)-0833, 2021). A site's number counts its element's sites in the structure's order.", "Spin–orbit coupling is left out, which can move the gradients at and beside Pt. In our tests it moved some heavy elements' by next to nothing, and Bi's in Bi₂Se₃ by over half."], "caution": "Some of these results are doubtful; see the notes after them.", "structure": {"cell": {"a": 7.557, "c": 3.677}, "sites": [["Zr", "3f", 0.414, 0, 0], ["Zr", "3g", 0.7418, 0, 0.5], ["Pt", "1a", 0, 0, 0], ["As", "2d", "1/3", "2/3", 0.5]], "relaxed_in": "r²SCAN", "starting_structure": "a calculated one from the Open Quantum Materials Database"}, "values": {"sites": {"Zr1": {"Vzz_1e21_V_per_m2": -6.23, "asymmetry": 0.58, "isotope": "91Zr", "quadrupole_coupling_size_MHz": 26.5, "highest_NQR_line_MHz": 7.52}, "Zr2": {"Vzz_1e21_V_per_m2": -5.05, "asymmetry": 0.67, "isotope": "91Zr", "quadrupole_coupling_size_MHz": 21.5, "highest_NQR_line_MHz": 6.0}, "Pt": {"Vzz_1e21_V_per_m2": null}, "As": {"Vzz_1e21_V_per_m2": 0.07, "asymmetry": 0.0, "Vzz_axis": "along c", "isotope": "75As", "quadrupole_coupling_size_MHz": 0.536, "highest_NQR_line_MHz": 0.268}}}, "ground_state": {"method": "r²SCAN", "program": "dft", "energy_above_hull_meV_per_atom": 23, "magnetic_order": "none"}, "notes_on_the_results": {"notes": ["In 10²¹ V/m², Vzz comes out as +31.1 (asymmetry 0.00) at Pt. That isn't given as a value, since it's what is left of large parts that cancel, on which our codes have disagreed.", "At As, a coarser mesh of k-points changes the gradient by 13%.", "By Löwdin's projections, As's p orbital along the axis of Vzz holds 1.29 electrons, and the two across it 1.29 each on average. These counts move charge from anions to cations, so they compare only between sites with like neighbours, and to about 0.03 electron. In our tests an imbalance of under 0.2 electron followed the gradient poorly.", "At Zr1 and Zr2, a coarser mesh of k-points may change the gradient by up to a quarter, or by 0.04 × 10²¹ V/m² where it is small."]}, "run_times": {"this_property": ["r²SCAN single point with electric field gradients (9 atoms, 2,662 k-points): 22 s on 16 vCPUs (AMD EPYC).", "r²SCAN single point with electric field gradients (9 atoms, 1,377 k-points): 40 s on 4 vCPUs (AMD EPYC).", "r²SCAN single point (9 atoms, 686 k-points): 58 s on 4 vCPUs (Intel Xeon).", "Together these used 12 vCPU-minutes."]}}